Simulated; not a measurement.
{"formula": "Sr2(O2)F2", "space_group": "C2/m", "property": "lattice thermal conductivity", "of": {"temperature_K": 600}, "method": {"name": "the phonons' Boltzmann equation with three-phonon, four-phonon and isotope scattering, and wave-like tunnelling between branches, on forces from r²SCAN", "program": "The DFT code, phono3py 4.13 and FourPhonon 1.3, with our own scripts for the force constants", "known_error": "In our tests near 300 K, some in PBEsol, crystals that were too anharmonic for this method or had imaginary modes came out at 0.3 to 4 times the measured value."}, "notes": ["The crystal is taken as perfectly ordered, and any mixing of its elements on one kind of site, as in a solid solution, would usually lower the conductivity, and greatly if their masses differ widely.", "Wavevectors q are in the reciprocal axes of the conventional cell.", "The remaining notes are on the crystal's structure and ground state.", "The gap in r²SCAN is typically 20 to 30% too narrow, by our tests."], "caution": "Some of these results are doubtful; see the notes after them.", "structure": {"cell": {"a": 6.43, "b": 4.43, "c": 6.546, "beta": 93.71}, "sites": [["Sr", "4i", 0.1983, 0, 0.7594], ["O", "4g", 0, 0.3318, 0], ["F", "4i", 0.1845, 0, 0.3753]], "relaxed_in": "r²SCAN", "starting_structure": "a calculated one from the Open Quantum Materials Database"}, "values": {"conductivity_W_per_m_K": null}, "ground_state": {"method": "r²SCAN", "program": "dft", "energy_above_hull_meV_per_atom": 22, "magnetic_order": "none"}, "notes_on_the_results": {"notes": ["The conductivity isn't settled, since in displacements as large as thermal motion's at 600 K the cubic forces are 31.7% of the harmonic ones, and we trust force constants of the lattice at rest only up to 30%. The fitted force constants give no imaginary phonon.", "The calculation gives its phonons a mean width of 9.3% of their frequencies, which is too wide for the method, whose limit is 8%. That width may be the method's error, since the crystal has stiff bonds, with phonons up to 901 cm⁻¹, and where such bonds swing, as in a molecular ion, this method can overstate four-phonon scattering. Without four-phonon scattering, whose calculated rates are unsure once they are so high, the mean width would be 4.1%. The solution itself came to 2.54 W/(m K), as a mean over directions. That and the figures below may be far off, and count as no values. In our tests, crystals that were too anharmonic mostly came out at 0.4 to 0.9 times their measured conductivities, but CuI at 4 times. The force constants were fitted to the forces in 244 randomly displaced supercells, with Born charges found by perturbation theory with r²SCAN.", "By direction, the solution came to 2.52 W/(m K) along a, 2.38 along b and 2.67 along c, and its principal values are 2.29, 2.38 and 2.94. The lowest lies 37° from a.", "The heat capacity is 2.56 MJ/(m³ K). In displacements as large as classical thermal motion's, the cubic forces are 32% of the harmonic ones. The strongest bonds set that figure, which says little of a loosely held atom. Over all the modes, most of which carry little heat, the phonons' widths are on average 9.3% of their frequencies, and would be 4.1% without four-phonon scattering. Four-phonon collisions make 21% of the scattering of those that carry the heat.", "Half of the heat is carried by phonons below 67 cm⁻¹, and nine tenths below 154, in a spectrum that reaches 901 and whose widest gap runs from 417 to 899. Half is carried by free paths of over 8.3 nm, in modes that hold 1.4% of the heat capacity. Half is carried by phonons that are faster than 2.7 km/s, and half by those that live longer than 2.7 ps. These medians follow whichever modes still carry the heat, so more scattering can raise them.", "By frequency, in steps of 20 cm⁻¹ from zero, the shares of the heat are 7, 21, 17, 14, 10, 9, 8, 5, 3 and 1%, with 5% above 200. By branch, counted from the lowest at each wavevector, the first 6 carry 24, 28, 26, 8, 5 and 3%, and the other 12 together 6%.", "These are the 8 modes with the largest shares of the heat on this mesh of 2,106 wavevectors, each with its number of equivalent wavevectors, its frequency, speed and lifetime, and their joint share: branch 3 at q = (1/9, 0, 0), ×2, 28 cm⁻¹, 4.9 km/s, 22 ps, 1.9%; branch 3 at q = (0, 0, 1/9), ×2, 31 cm⁻¹, 5.5 km/s, 17 ps, 1.9%; branch 3 at q = (1/9, 1/13, 0), ×4, 43 cm⁻¹, 5.2 km/s, 11 ps, 1.8%; branch 2 at q = (1/9, 0, 0), ×2, 16 cm⁻¹, 2.8 km/s, 55 ps, 1.6%; branch 3 at q = (0, 1/13, 0), ×2, 31 cm⁻¹, 5.3 km/s, 13 ps, 1.4%; branch 2 at q = (0, 1/13, 0), ×2, 19 cm⁻¹, 3.2 km/s, 34 ps, 1.3%; branch 3 at q = (0, 1/13, 1/9), ×4, 46 cm⁻¹, 5.6 km/s, 6.5 ps, 1.3%; branch 3 at q = (1/9, 1/13, 1/9), ×4, 57 cm⁻¹, 5.5 km/s, 6.5 ps, 1.1%. The modes nearest Γ also stand for the longer waves that the mesh misses, so their shares, and those of the lowest frequencies, depend on the mesh. The four-phonon rates are sampled at random, so the lifetime and share of a mode that is scattered mostly that way can be far off.", "It would be the same with one isotope of each element, and 1% lower by relaxation times, which treat every collision as resisting the flow. Tunnelling between modes gives 15% of it, or 0.38 W/(m K), which is left out of the shares of the heat above. Our own correction for the longest sound waves, which phono3py's mesh samples poorly, gives 9% of the conductivity. In grains of 100 nm, whose walls scatter every phonon, it is 2.16 W/(m K), or 85% as much. That includes 0.38 W/(m K) of tunnelling, which was calculated again with the walls' scattering added to the modes' widths. Of the heat in those grains, tunnelling aside, half is carried below 78 cm⁻¹ and nine tenths below 165, and the lowest three branches carry 74%. With tunnelling, the conductivity within such a grain is 2.12 W/(m K) along a, 2.05 along b and 2.26 along c. Tunnelling isn't calculated again for the mean value with one isotope of each element, but is held at 0.38 W/(m K). No value is given without four-phonon scattering, since it came out over three times as high or unphysical, as can happen where a mode has almost no three-phonon decay on the mesh.", "By the fitted force constants, the lowest optical mode at Γ is 110 cm⁻¹, moving the atoms mostly along b, with 91% of its kinetic energy on Sr; and the lowest mode of the waves that double the cell, at q = (0, 0, 1/2), is 55 cm⁻¹, moving the atoms mostly along a, with 78% of its kinetic energy on Sr and 15% on O. A mode can be low because its atoms are heavy, so these shares needn't show which atom is held most loosely.", "At 600 K its phonons are strongly damped. Heat then also shifts their frequencies, which is left out, and can change the value by a third or more. The widths and the four-phonon share may be too high, and the conductivity too low, since the crystal has stiff bonds, with phonons up to 901 cm⁻¹, and where such bonds swing, as in a molecular ion, this method can overstate four-phonon scattering.", "A separate calculation of its harmonic spectrum, by frozen waves, found no imaginary mode at its own wavevectors."]}, "run_times": {"this_property": ["Drawing of randomly displaced supercells: 2 s on 4 vCPUs (Intel Xeon).", "r²SCAN single point, 248 runs: from 4 s (18 atoms, 2×2×2 k-mesh) to 15 s (30 atoms, 8 k-points) on 4 vCPUs (AMD EPYC), summing to 34 min.", "r²SCAN DFPT permittivity and Born charges with their ground state (6 atoms, 100 k-points, further k-points of its own for the field's response): 16 s on 4 vCPUs (AMD EPYC).", "phono3py and FourPhonon, phonon Boltzmann transport with three-phonon scattering and randomly sampled four-phonon processes, after a fit of force constants to given forces (6 atoms, 2,106 three-phonon q-points): 9.1 min on 16 vCPUs (AMD EPYC).", "Together these used 4.7 vCPU-hours."]}}